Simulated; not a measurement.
{"formula": "BaSiO3", "space_group": "P-1", "property": "electric field gradients and quadrupole couplings", "method": {"name": "r²SCAN", "program": "dft", "known_error": "In our tests on 74 crystals, 83 quadrupole couplings of various elements lay typically 10% from the measured ones, and within 25% four times in five, though small ones can be far off."}, "notes": ["The gradients are for atoms at rest. Vzz is the tensor's principal value of largest size. A coupling is the size of eQVzz/h, for the isotope's tabulated quadrupole moment Q (Stone, IAEA, INDC(NDS)-0833, 2021). A site's number counts its element's sites in the structure's order.", "The remaining notes are on the crystal's structure and ground state.", "The gap in r²SCAN is typically 20 to 30% too narrow, by our tests."], "caution": "Some of these results are doubtful; see the notes after them.", "values": {"sites": {"Ba1": {"Vzz_1e21_V_per_m2": 7.98, "asymmetry": 0.13, "isotope": "137Ba", "quadrupole_coupling_size_MHz": 45.5, "highest_NQR_line_MHz": 22.8}, "Ba2": {"Vzz_1e21_V_per_m2": 13.0, "asymmetry": 0.24, "isotope": "137Ba", "quadrupole_coupling_size_MHz": 74.1, "highest_NQR_line_MHz": 37.4}, "Ba3": {"Vzz_1e21_V_per_m2": 21.3, "asymmetry": 0.56, "isotope": "137Ba", "quadrupole_coupling_size_MHz": 122, "highest_NQR_line_MHz": 63.8}, "Si1": {"Vzz_1e21_V_per_m2": 3.15, "asymmetry": 0.33}, "Si2": {"Vzz_1e21_V_per_m2": -4.36, "asymmetry": 1.0}, "Si3": {"Vzz_1e21_V_per_m2": 3.23, "asymmetry": 0.64}, "O1": {"Vzz_1e21_V_per_m2": 4.06, "asymmetry": 0.06, "Vzz_axis": "towards a neighbouring Si", "isotope": "17O", "quadrupole_coupling_size_MHz": 2.51, "highest_NQR_line_MHz": 0.753}, "O2": {"Vzz_1e21_V_per_m2": 4.45, "asymmetry": 0.05, "Vzz_axis": "towards a neighbouring Si", "isotope": "17O", "quadrupole_coupling_size_MHz": 2.76, "highest_NQR_line_MHz": 0.826}, "O3": {"Vzz_1e21_V_per_m2": 4.08, "asymmetry": 0.26, "Vzz_axis": "at 12° to its shortest bond (to Si)", "isotope": "17O", "quadrupole_coupling_size_MHz": 2.52, "highest_NQR_line_MHz": 0.748}, "O4": {"Vzz_1e21_V_per_m2": 7.43, "asymmetry": 0.55, "Vzz_axis": "at 26° to its shortest bond (to Si)", "isotope": "17O", "quadrupole_coupling_size_MHz": 4.6, "highest_NQR_line_MHz": 1.31}, "O5": {"Vzz_1e21_V_per_m2": 4.06, "asymmetry": 0.26, "Vzz_axis": "towards a neighbouring Si", "isotope": "17O", "quadrupole_coupling_size_MHz": 2.51, "highest_NQR_line_MHz": 0.744}, "O6": {"Vzz_1e21_V_per_m2": 4.54, "asymmetry": 0.1, "Vzz_axis": "towards a neighbouring Si", "isotope": "17O", "quadrupole_coupling_size_MHz": 2.81, "highest_NQR_line_MHz": 0.841}, "O7": {"Vzz_1e21_V_per_m2": 7.15, "asymmetry": 0.46, "Vzz_axis": "at 26° to its shortest bond (to Si)", "isotope": "17O", "quadrupole_coupling_size_MHz": 4.42, "highest_NQR_line_MHz": 1.28}, "O8": {"Vzz_1e21_V_per_m2": 4.48, "asymmetry": 0.17, "Vzz_axis": "towards a neighbouring Si", "isotope": "17O", "quadrupole_coupling_size_MHz": 2.77, "highest_NQR_line_MHz": 0.827}, "O9": {"Vzz_1e21_V_per_m2": 7.36, "asymmetry": 0.5, "Vzz_axis": "at 26° to its shortest bond (to Si)", "isotope": "17O", "quadrupole_coupling_size_MHz": 4.56, "highest_NQR_line_MHz": 1.31}}}, "structure": {"cell": {"a": 7.253, "b": 7.297, "c": 10.148, "alpha": 83.79, "beta": 69.52, "gamma": 75.51}, "sites": [["Ba", "2i", 0.1025, 0.4141, 0.1566], ["Ba", "2i", 0.249, 0.2607, 0.5067], ["Ba", "2i", 0.2701, 0.9133, 0.8454], ["Si", "2i", 0.1717, 0.8742, 0.2087], ["Si", "2i", 0.2662, 0.7685, 0.4748], ["Si", "2i", 0.4858, 0.4521, 0.7877], ["O", "2i", 0.0119, 0.2256, 0.7693], ["O", "2i", 0.107, 0.6405, 0.5521], ["O", "2i", 0.147, 0.057, 0.107], ["O", "2i", 0.185, 0.9243, 0.3603], ["O", "2i", 0.2523, 0.5188, 0.8811], ["O", "2i", 0.3312, 0.8799, 0.5727], ["O", "2i", 0.3916, 0.7233, 0.1322], ["O", "2i", 0.4081, 0.3708, 0.2422], ["O", "2i", 0.4819, 0.6391, 0.3644]], "relaxed_in": "r²SCAN", "starting_structure": "a calculated one from the Alexandria database"}, "ground_state": {"method": "r²SCAN", "program": "dft", "energy_above_hull_meV_per_atom": 28, "magnetic_order": "none"}, "notes_on_the_results": {"notes": ["By Löwdin's projections, O4's p orbital along the axis of Vzz holds 1.59 electrons, and the two across it 1.79 each on average; O7's p orbital along the axis of Vzz holds 1.59 electrons, and the two across it 1.79 each on average; O9's p orbital along the axis of Vzz holds 1.59 electrons, and the two across it 1.79 each on average. These counts move charge from anions to cations, so they compare only between sites with like neighbours, and to about 0.03 electron. In our tests an imbalance of under 0.2 electron followed the gradient poorly.", "Where the asymmetry is near 1, Vzz's sign and axis say little.", "The remaining notes are on the crystal's structure and ground state.", "The crystal lies 28 meV per atom above another structure of this formula, one from the Materials Project in space group C2/c.", "Another structure of this formula, one from the Materials Project in space group P2_12_12_1, lies 13 meV per atom below the crystal."]}, "run_times": {"this_property": ["r²SCAN single point with electric field gradients (30 atoms, 90 k-points): 19 s on 16 vCPUs (AMD EPYC).", "r²SCAN single point (30 atoms, 90 k-points): 30 s on 16 vCPUs (AMD EPYC).", "Together these used 13 vCPU-minutes."]}}